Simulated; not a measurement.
{"material": "amorphous SiO₂/largely crystalline HfO₂ with an oxide layer of 50% Nb and 50% Sc, at 10.9×10¹⁴ cations/cm²", "family": "thinner and thicker dipole layers between amorphous silica and largely crystalline hafnia", "design": {"dopant": "Nb", "codopant": "Sc", "share": 50, "cations": 12}, "added_cations_1e14_per_cm2": {"Nb": 5.44, "Sc": 5.44}, "method": "Learned potentials made this structure. NEP89 quenched the two films, and PET-MAD relaxed them, and then, with every mass set to 25 u, melted the middle of the stack at 5000 K, held it at 3200 K for 4.5 ps, cooled it to 1400 K in 9 ps and then to 100 K, and relaxed it. r²SCAN at 500 eV (PAW, Γ point, dipole correction) then relaxed it for up to 12 steps, towards 0.12 eV/Å. Atoms tagged 0 stayed where the potentials put them, and those tagged 2 moved as one body. The undoped stacks' and crystalline oxides' values were calculated beforehand in the DFT code, with the same PAW files. A threshold shift is the vacuum step of a blank, which is the same stack with a layer of HfO₂, less this stack's. The blank's layer has as many cations as this one. What HSE06 adds to the blank is taken from a blank with eight. No cell was tested for whether bonds still join the silica to the hafnia.", "check_against_measurements": "At this dose the method failed its check. With La, Al and Y, mean shifts from the blank were 0.37 V off, where predicting no shift gives 0.29, though the three came out in the measured order. From the stack with no layer, which wasn't the check's zero, they were 0.20 V off. The measured values were interpolated or scaled from other doses, and the other elements and quantities are unchecked at this one. No measured shift was compared for Nb. Measured with Sc alone, in other stacks: −0.05 V for a whole film of its oxide, with fixed charge taken out (Adachi et al., ECS Transactions 11(4), 157, 2007).", "limits": "There is no silicon channel, gate metal or fixed charge, and the layer was put at the interface by hand. The potentials have no explicit long-range electrostatics. PET-MAD's energies favour large dipoles more than r²SCAN's do, so it probably exaggerates differences between layers. The slab's free faces can set its gap. The melt's height is fixed by an assumed volume for each oxide, which the added thickness mostly repeats.", "note": "This is one small glass. Its step scatters from glass to glass by 0.6 to 1.2 V, depending on the layer, so only the mean of many is a prediction. A state's shares are as the DFT code divides it among the atoms, and another division would give other shares.", "zero_of_the_shifts": "The blank only adds HfO₂ to HfO₂, which should shift nothing, yet its vacuum step lies 0.41 ± 0.05 V from that of the stack with no layer, for an unknown cause. So the zero of these shifts is unsure by about that much, and those from the blank were mostly more negative than the measured ones. This layer's mean shift is negative from the blank and positive from the stack with no layer, so the calculation doesn't show which way it moves a threshold.", "threshold_shift_of_all_cells_V": {"mean": -0.199, "standard_error": 0.065, "cells": 128, "mean_from_the_stack_with_no_layer": 0.211}, "r2SCAN": {"vacuum_step_hafnia_less_silica_eV": -1.516, "slab_gap_eV": 3.326, "highest_filled_state_shares": {"O": 0.95, "Si": 0.0, "Hf": 0.05, "Sc": 0.0, "Nb": 0.0}, "lowest_empty_state_shares": {"O": 0.3, "Si": 0.01, "Hf": 0.02, "Sc": 0.03, "Nb": 0.65}, "threshold_shift_V": -0.201, "largest_force_left_eV_per_angstrom": 0.786, "dopants": {"Nb": {"effective_coordination_number": 4.96, "oxygen_bond_angstrom": 1.949, "share_of_its_oxygens_on_Si": 0.19, "share_of_its_oxygens_on_Hf": 0.54}, "Sc": {"effective_coordination_number": 4.91, "oxygen_bond_angstrom": 2.072, "share_of_its_oxygens_on_Si": 0.31, "share_of_its_oxygens_on_Hf": 0.66}}, "Si_O_Si_bridges": 41, "oxygens_on_one_Si": 14, "O_O_bonds": 0}, "structure_from_the_learned_potentials": {"cell_angstrom": [10.5, 10.5, 30.0], "elements": "O O Si O O O O O O Si Si Si Si O O Si O Si O O O Si Si O O Si O O Si O O O O Si O Si Si O O Si O O O O O O O O Si O O O Si O O O O Si Si Si Si O Si Si O O O O O Si O O Hf O O Hf O Hf Hf O O O Hf Hf O O Hf O Hf O Hf O O O Hf O Hf O O O O O Hf O O O O O O O O O O O O O O O O Hf O O Hf Hf O O O Hf O O Hf Hf O O O Hf O O Hf Hf O Hf Hf Hf Sc Sc O Nb Sc O O O O O O O O O Nb O Nb O Sc O O O Sc O Sc O O O Nb O Nb O O O Nb O", "tags": "110010010100100011101110111010101001111001101001011001010110000100111010212121212121211122222212111112212222111211112111111211222211222212212122111111111111111111111111111111111111", "positions_angstrom": [[7.629, 3.057, 13.408], [4.423, 8.479, 9.725], [0.344, 5.976, 6.01], [9.718, 9.804, 5.199], [5.193, 1.94, 9.954], [4.152, 6.838, 7.697], [7.251, 0.693, 5.083], [6.919, 4.068, 16.938], [0.529, 8.757, 7.318], [6.422, 1.177, 10.618], [0.458, 9.596, 8.69], [3.5, 6.407, 6.27], [3.296, 4.87, 11.428], [6.832, 5.11, 6.56], [0.654, 3.058, 7.742], [5.507, 4.121, 6.429], [6.862, 10.478, 9.595], [9.238, 8.577, 11.01], [10.034, 5.57, 10.557], [6.113, 8.684, 7.703], [2.992, 2.138, 8.428], [4.261, 2.922, 9.076], [8.428, 5.826, 10.408], [4.323, 5.068, 5.814], [0.851, 10.394, 12.194], [1.441, 9.11, 11.362], [3.96, 4.5, 12.871], [5.189, 3.599, 7.937], [1.377, 2.004, 8.744], [5.562, 2.706, 5.557], [7.677, 4.76, 11.373], [8.28, 10.356, 7.287], [7.706, 2.118, 10.949], [6.818, 10.139, 7.97], [4.544, 0.043, 5.167], [4.707, 1.233, 13.317], [2.983, 7.235, 16.227], [5.438, 8.2, 12.159], [9.582, 9.269, 9.566], [5.759, 1.071, 5.72], [3.595, 9.379, 7.318], [3.631, 6.404, 11.133], [3.765, 4.03, 10.151], [9.48, 6.137, 6.94], [5.844, 0.676, 12.124], [8.721, 3.647, 7.291], [3.735, 7.748, 5.308], [1.648, 9.289, 9.757], [0.486, 8.895, 5.684], [1.207, 2.142, 10.318], [7.868, 5.627, 8.92], [1.92, 6.02, 6.488], [4.563, 8.34, 8.121], [9.848, 3.438, 11.961], [1.916, 9.595, 5.239], [5.232, 2.504, 14.212], [0.292, 7.362, 5.114], [4.154, 7.938, 11.239], [8.196, 3.32, 11.946], [8.717, 0.44, 5.815], [3.476, 9.358, 5.689], [0.119, 4.393, 5.532], [10.071, 3.192, 6.526], [0.15, 4.89, 11.904], [9.642, 1.796, 5.814], [0.574, 0.648, 8.314], [2.88, 8.704, 11.935], [3.266, 1.488, 12.708], [1.999, 3.44, 14.858], [8.234, 5.179, 7.428], [8.579, 9.521, 12.203], [5.866, 0.78, 7.316], [6.683, 5.861, 23.39], [10.435, 3.065, 17.563], [4.934, 6.975, 23.099], [4.888, 9.368, 20.784], [6.682, 4.488, 24.862], [5.012, 4.104, 20.818], [1.435, 3.198, 24.49], [1.679, 2.365, 19.34], [3.185, 4.488, 24.861], [6.652, 8.346, 21.072], [8.434, 8.448, 24.486], [9.897, 10.235, 13.764], [1.436, 9.703, 22.903], [10.196, 0.332, 21.238], [6.639, 6.859, 19.652], [8.433, 7.818, 19.412], [3.183, 5.861, 23.388], [3.183, 9.738, 24.862], [10.184, 0.615, 23.386], [10.184, 4.491, 24.863], [3.184, 2.047, 24.917], [6.684, 7.297, 24.915], [1.285, 9.475, 20.711], [1.435, 4.452, 22.906], [3.071, 6.795, 19.56], [10.139, 5.567, 21.31], [5.097, 0.167, 19.255], [4.884, 7.844, 19.387], [5.04, 5.66, 15.407], [8.432, 4.453, 22.907], [8.434, 3.197, 24.49], [0.755, 10.407, 18.899], [10.184, 2.049, 24.914], [3.183, 7.297, 24.912], [4.934, 1.726, 23.1], [10.184, 7.3, 24.914], [3.824, 8.603, 16.087], [1.716, 4.481, 11.694], [6.699, 6.645, 17.49], [8.432, 9.702, 22.902], [6.695, 0.337, 21.277], [10.204, 8.268, 21.093], [3.035, 8.353, 20.946], [4.947, 2.668, 19.15], [8.433, 6.977, 23.098], [3.314, 5.588, 21.187], [6.705, 5.566, 21.196], [0.509, 9.348, 17.214], [1.311, 7.953, 19.107], [6.69, 2.971, 21.016], [4.74, 10.382, 16.49], [6.683, 0.612, 23.389], [10.204, 3.043, 20.854], [3.314, 3.022, 21.013], [10.183, 9.741, 24.856], [1.435, 8.448, 24.486], [4.933, 9.699, 22.905], [1.435, 1.729, 23.099], [8.441, 9.43, 20.807], [1.486, 3.984, 20.801], [4.935, 4.45, 22.904], [6.685, 2.047, 24.916], [6.684, 9.738, 24.861], [4.934, 8.445, 24.488], [8.28, 2.779, 18.997], [8.434, 1.728, 23.098], [3.183, 0.612, 23.39], [10.201, 6.716, 19.726], [1.433, 6.977, 23.097], [6.738, 1.499, 19.596], [10.183, 5.863, 23.39], [4.935, 3.196, 24.488], [10.085, 1.622, 19.427], [1.38, 1.944, 12.222], [1.402, 5.421, 19.397], [3.382, 1.562, 19.358], [0.394, 2.304, 15.636], [7.166, 8.136, 14.779], [7.928, 0.388, 14.378], [3.088, 0.37, 20.926], [2.56, 6.128, 15.023], [8.371, 0.252, 19.293], [9.222, 8.596, 17.039], [8.181, 7.364, 10.841], [8.757, 2.695, 15.827], [5.135, 5.29, 19.129], [8.907, 4.138, 17.413], [1.436, 7.729, 16.462], [3.586, 4.372, 14.729], [10.33, 8.482, 14.468], [0.286, 6.625, 14.944], [0.203, 8.059, 11.55], [6.345, 9.389, 17.201], [0.067, 1.663, 13.787], [8.467, 4.086, 20.821], [3.509, 6.382, 17.51], [6.589, 9.319, 13.21], [6.188, 1.372, 16.471], [10.479, 5.667, 13.283], [9.589, 5.508, 16.331], [7.454, 8.11, 16.574], [8.761, 5.292, 19.04], [7.209, 2.012, 15.019], [4.971, 10.46, 14.366], [3.286, 0.806, 17.548], [0.356, 0.311, 15.93], [5.285, 4.958, 17.125], [4.083, 3.658, 16.54]]}, "structure_after_r2SCAN": {"cell_angstrom": [10.5, 10.5, 30.0], "elements": "O O Si O O O O O O Si Si Si Si O O Si O Si O O O Si Si O O Si O O Si O O O O Si O Si Si O O Si O O O O O O O O Si O O O Si O O O O Si Si Si Si O Si Si O O O O O Si O O Hf O O Hf O Hf Hf O O O Hf Hf O O Hf O Hf O Hf O O O Hf O Hf O O O O O Hf O O O O O O O O O O O O O O O O Hf O O Hf Hf O O O Hf O O Hf Hf O O O Hf O O Hf Hf O Hf Hf Hf Sc Sc O Nb Sc O O O O O O O O O Nb O Nb O Sc O O O Sc O Sc O O O Nb O Nb O O O Nb O", "tags": "110010010100100011101110111010101001111001101001011001010110000100111010212121212121211122222212111112212222111211112111111211222211222212212122111111111111111111111111111111111111", "positions_angstrom": [[7.608, 2.945, 13.306], [4.44, 8.509, 9.718], [0.344, 5.976, 6.01], [9.718, 9.804, 5.199], [5.145, 1.984, 9.962], [4.152, 6.838, 7.697], [7.251, 0.693, 5.083], [6.909, 3.629, 16.226], [0.529, 8.757, 7.318], [6.411, 1.196, 10.545], [0.458, 9.596, 8.69], [3.5, 6.407, 6.27], [3.273, 4.828, 11.128], [6.832, 5.11, 6.56], [0.654, 3.058, 7.742], [5.507, 4.121, 6.429], [6.86, 10.485, 9.566], [9.271, 8.525, 10.942], [9.968, 5.576, 10.412], [6.113, 8.684, 7.703], [3.016, 1.979, 8.272], [4.211, 2.845, 8.956], [8.362, 5.829, 10.368], [4.323, 5.068, 5.814], [0.921, 10.322, 12.076], [1.484, 9.004, 11.306], [4.063, 4.096, 12.353], [5.189, 3.599, 7.937], [1.419, 1.984, 8.691], [5.562, 2.706, 5.557], [7.635, 4.77, 11.355], [8.28, 10.356, 7.287], [7.682, 2.161, 10.823], [6.818, 10.139, 7.97], [4.544, 0.043, 5.167], [4.805, 0.966, 13.186], [3.284, 6.859, 15.625], [5.493, 8.141, 12.121], [9.581, 9.248, 9.522], [5.759, 1.071, 5.72], [3.595, 9.379, 7.318], [3.841, 6.31, 11.002], [3.504, 4.04, 9.773], [9.48, 6.137, 6.94], [5.945, 0.581, 12.012], [8.721, 3.647, 7.291], [3.735, 7.748, 5.308], [1.67, 9.235, 9.709], [0.486, 8.895, 5.684], [1.352, 2.177, 10.27], [7.787, 5.647, 8.889], [1.92, 6.02, 6.488], [4.563, 8.34, 8.121], [9.819, 3.462, 11.819], [1.916, 9.595, 5.239], [5.21, 2.311, 14.052], [0.292, 7.362, 5.114], [4.221, 7.87, 11.195], [8.184, 3.314, 11.858], [8.717, 0.44, 5.815], [3.476, 9.358, 5.689], [0.119, 4.393, 5.532], [10.071, 3.192, 6.526], [0.121, 4.903, 11.743], [9.642, 1.796, 5.814], [0.574, 0.648, 8.314], [2.885, 8.509, 11.899], [3.345, 1.071, 12.617], [2.073, 3.116, 14.178], [8.234, 5.179, 7.428], [8.655, 9.494, 12.113], [5.866, 0.78, 7.316], [6.705, 5.471, 22.734], [10.632, 3.634, 16.767], [4.956, 6.585, 22.443], [4.989, 8.992, 20.132], [6.704, 4.098, 24.206], [4.964, 3.61, 20.199], [1.458, 2.808, 23.834], [1.652, 2.159, 18.489], [3.207, 4.099, 24.205], [6.704, 7.919, 20.488], [8.457, 8.058, 23.83], [9.957, 10.246, 13.63], [1.459, 9.313, 22.247], [10.207, -0.054, 20.617], [6.677, 6.416, 19.078], [8.403, 7.483, 18.702], [3.205, 5.471, 22.732], [3.206, 9.348, 24.206], [10.206, 0.225, 22.73], [10.206, 4.101, 24.207], [3.206, 1.658, 24.261], [6.706, 6.908, 24.259], [1.358, 9.061, 20.122], [1.458, 4.062, 22.25], [3.102, 6.449, 18.967], [10.206, 5.224, 20.636], [5.205, -0.363, 18.451], [4.941, 7.431, 18.793], [5.106, 5.325, 14.84], [8.454, 4.063, 22.251], [8.457, 2.807, 23.834], [0.984, 10.156, 18.412], [10.206, 1.66, 24.258], [3.205, 6.907, 24.256], [4.956, 1.336, 22.444], [10.206, 6.911, 24.258], [4.308, 8.096, 15.53], [1.704, 4.678, 11.525], [6.734, 6.184, 16.96], [8.455, 9.312, 22.246], [6.667, -0.053, 20.542], [10.196, 7.912, 20.416], [3.123, 7.983, 20.381], [4.78, 2.151, 18.547], [8.456, 6.587, 22.442], [3.318, 5.189, 20.548], [6.714, 5.128, 20.612], [0.9, 9.2, 16.613], [1.417, 7.645, 18.543], [6.708, 2.567, 20.173], [5.042, 9.815, 16.316], [6.706, 0.222, 22.733], [10.252, 2.665, 20.255], [3.198, 2.626, 20.403], [10.206, 9.351, 24.2], [1.457, 8.058, 23.83], [4.956, 9.309, 22.249], [1.458, 1.339, 22.443], [8.417, 9.063, 20.152], [1.477, 3.695, 20.136], [4.957, 4.06, 22.248], [6.707, 1.658, 24.26], [6.707, 9.349, 24.205], [4.957, 8.055, 23.832], [8.463, 2.454, 18.27], [8.456, 1.339, 22.442], [3.206, 0.222, 22.734], [10.236, 6.424, 19.058], [1.456, 6.588, 22.441], [6.786, 1.131, 18.701], [10.205, 5.473, 22.734], [4.957, 2.807, 23.832], [10.108, 1.162, 18.945], [1.555, 1.831, 12.162], [1.428, 5.147, 18.741], [3.202, 1.126, 18.65], [0.515, 2.282, 15.269], [7.757, 7.812, 14.418], [7.989, 0.276, 14.262], [3.136, -0.006, 20.238], [2.68, 5.776, 14.498], [8.445, -0.088, 18.662], [9.738, 8.199, 16.691], [8.148, 7.367, 10.82], [8.912, 2.475, 15.516], [5.196, 4.82, 18.572], [8.874, 4.048, 16.835], [1.847, 7.546, 15.955], [3.71, 4.007, 14.207], [10.75, 8.584, 14.319], [0.332, 6.652, 14.71], [0.223, 7.974, 11.467], [6.785, 8.85, 16.712], [0.023, 1.64, 13.48], [8.473, 3.69, 20.192], [3.66, 5.993, 16.962], [6.79, 9.133, 13.131], [6.394, 1.003, 16.487], [10.393, 5.658, 13.132], [9.152, 5.769, 15.923], [7.953, 7.533, 16.211], [8.659, 4.996, 18.558], [7.221, 1.883, 14.902], [5.25, 10.277, 14.25], [3.189, 0.097, 16.96], [0.309, 0.342, 15.679], [5.314, 4.66, 16.583], [4.051, 3.385, 16.087]]}, "run_times": ["melt and quench of 2 cells with the learned potential PET-MAD, 64 runs (180 atoms): 2,268 to 5,567 s each on 4 vCPUs (AMD EPYC, Intel Xeon).", "r²SCAN relaxation, 128 runs (180 atoms): 93 to 1,139 s each on 16 vCPUs (AMD EPYC, Intel Xeon).", "HSE06 single point, 4 runs (180 atoms): 490 to 1,133 s each on 16 vCPUs (AMD EPYC, Intel Xeon)."]}